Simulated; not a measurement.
{"formula": "ScAlO3", "space_group": "Pnma", "property": "a first look at the mean thermal expansion and, from orthorhombic up, each axis's", "method": {"name": "quasi-harmonic phonons in a learned potential, starting from the crystal as relaxed in r²SCAN", "program": "the learned potential PET-OMAD", "settings": {"potential": "PET-OMAD"}, "run_in": "PET-OMAD", "by_quantity": ["bulk modulus: PET-OMAD, Reuss's bound at 300 K, on a structure that the potential relaxed and DFT didn't", "Grüneisen parameter: PET-OMAD, quasi-harmonic to first order, on a structure that the potential relaxed and DFT didn't, at 300 K", "heat capacity: PET-OMAD, quasi-harmonic to first order, at constant pressure, on a structure that the potential relaxed and DFT didn't, at 300 K", "linear thermal expansion: PET-OMAD, quasi-harmonic to first order, on a structure that the potential relaxed and DFT didn't, at 300 K; a mean over directions", "mean linear thermal expansion: PET-OMAD, quasi-harmonic to first order, on a structure that the potential relaxed and DFT didn't; a mean over directions"], "in_general": "The potential, not DFT, relaxes the crystal, whose phonons are calculated with it pulled and pushed. Grüneisen's relation gives the expansion, at the volume of 0 K. A potential's phonons can change erratically with strain. Which axis expands most is often wrong. The potential gives the forces and stresses. Our own scripts relax the crystal and take its compliance and force constants by finite differences, phonopy interpolates those, and the scripts sum over the modes.", "caveats": ["In our test PET-OMAD ranked the axes rightly for only 11 of 22 crystals. It leaves out electrons, spins, defects, melting and other changes of phase, and any anharmonicity beyond the modes' shift with strain.", "This first-order formula was chosen here over the full quasi-harmonic one because it matched measured expansions better, and this crystal may have been among those compared."]}, "caution": "Some of these results are doubtful; see the notes after them.", "values": {"mean_linear_thermal_expansion_at_300_K_by_a_learned_potential_in_10⁻⁶/K": 8.2, "mean_linear_thermal_expansion_from_300_to_1000_K_by_a_learned_potential_in_10⁻⁶/K": 10.2, "mean_Grüneisen_parameter_at_300_K_by_a_learned_potential": 1.56, "thermal_pressure_coefficient_at_300_K_by_a_learned_potential_in_MPa/K": 4.95, "Reuss_bulk_modulus_at_300_K_by_a_learned_potential_in_GPa": "198.6 (and 210.3 at 0 K without vibrations)", "heat_capacity_at_constant_pressure_at_300_K_by_a_learned_potential_in_J/(K·mol_of_atoms)": 18.0, "thermal_expansion_along_a_at_300_K_by_a_learned_potential_in_10⁻⁶/K": 7.7, "thermal_expansion_along_b_at_300_K_by_a_learned_potential_in_10⁻⁶/K": 9.4, "thermal_expansion_along_c_at_300_K_by_a_learned_potential_in_10⁻⁶/K": 7.5}, "structure": {"cell": {"a": 5.223, "b": 7.211, "c": 4.928}, "sites": [["Sc", "4c", 0.0695, 0.25, 0.4783], ["Al", "4a", 0, 0, 0], ["O", "4c", 0.4555, 0.25, 0.6208], ["O", "8d", 0.1948, 0.5617, 0.6916]], "relaxed_in": "r²SCAN", "starting_structure": "a measured one from the Crystallography Open Database"}, "notes_on_the_results": {"notes": ["Thermal expansion, quasi-harmonic to first order, in the learned potential PET-OMAD, which learned PBEsol. The potential itself relaxed the crystal, to 9.26 Å³ per atom, and every value here is for that structure, which DFT didn't relax. The phonons are on a dense mesh, with the crystal pulled and pushed a little. The axes are those of its cell in Pnma, with a = 5.22, b = 7.21 and c = 4.92 Å. The values along them are very unsure: the length of our pulls alone can part two equivalent directions by 10 × 10⁻⁶/K, as it did when hcp Zr was treated as orthorhombic. In our test PET-OMAD ranked the axes rightly for only 11 of 22 crystals. It leaves out electrons, spins, defects, melting and other changes of phase, and any anharmonicity beyond the modes' shift with strain.", "At 300 K the mean linear coefficient is 8.2 × 10⁻⁶/K: 7.7 along a, 9.4 along b and 7.5 along c. The mean coefficient is 2.2 at 100 K, 6.0 at 200 K, 9.3 at 400 K, 10.0 at 500 K, 10.6 at 700 K, 11.0 at 1000 K and 11.1 at 1300 K, and averages 10.2 from 300 to 1000 K. The modes and the stiffness are kept as at 0 K, so a real crystal's coefficient usually rises further when hot.", "At 300 K the coefficient is the mean Grüneisen parameter, 1.56, times the heat capacity, 3.17 J/(K cm³), over three times the bulk modulus, 201.8 GPa by Reuss's bound, all at the volume that zero-point motion gives at 0 K. The first two multiply to the thermal pressure coefficient, by which the pressure rises at fixed volume: 4.95 MPa/K.", "The lowest third of the modes, at 228 cm⁻¹ on average and with 46% of their kinetic energy on Sc, have a Grüneisen parameter of 1.57, and add 3.5 × 10⁻⁶/K to the mean coefficient. For the middle third (420 cm⁻¹, 62% on O) those are 1.57 and 2.8, and for the highest (600 cm⁻¹, 80% on O) 1.53 and 2.0.", "If the cell were held, the thermal pressure would grow by 5.51 along a, 4.67 along b and 4.96 along c, in MPa/K. The compliances that turn that into strain, at the volume of 0 K, are S₁₁ = 3.00, S₂₂ = 4.62, S₃₃ = 3.25, S₁₂ = −1.22, S₁₃ = −0.64 and S₂₃ = −1.09 per TPa.", "Zero-point motion changes the static crystal's volume by +0.99%, and warming to 300 K by a further +0.36%. That takes the bulk modulus from the static crystal's 210.3 GPa to 198.6. The heat capacity at 300 K is 17.8 J/(K·mol of atoms) at constant volume, and 18.0 at constant pressure."], "on_the_method": {"caveats": ["The phonons are on a dense mesh, with the crystal pulled and pushed a little. The axes are those of its cell in Pnma, with a = 5.22, b = 7.21 and c = 4.92 Å. The values along them are very unsure: the length of our pulls alone can part two equivalent directions by 10 × 10⁻⁶/K, as it did when hcp Zr was treated as orthorhombic."]}}, "run_times": {"this_calculation": ["The learned potential PET-OMAD, relaxation (20 atoms): 12 s on 4 vCPUs (Intel Xeon).", "The learned potential PET-OMAD, relaxation, and quasi-harmonic phonons in supercells (20-atom unit cell): 4.0 min on 4 vCPUs (Intel Xeon).", "Together these used 17 vCPU-minutes."]}}